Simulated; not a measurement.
{"formula": "Cs2RbCaF6", "space_group": "Fm-3m", "property": "band gap", "method": {"name": "HSE06, without phonons or spin–orbit coupling", "program": "The DFT code, with its own PAW data", "known_error": "We have no test on such magnets, and in our tests on 44 magnetic insulators of 3d metals HSE06 missed the measured gap by 0.7 eV on average."}, "notes": ["The remaining notes are on the crystal's structure and ground state.", "r²SCAN can give a metal moments that are too large, or that the real one lacks, and can choose the wrong order."], "caution": "The crystal's structure or ground state is in some doubt; see the notes after the results.", "structure": {"cell": {"a": 9.595}, "sites": [["Cs", "8c", 0.25, 0.25, 0.25], ["Rb", "4a", 0, 0, 0], ["Ca", "4b", 0.5, 0.5, 0.5], ["F", "24e", 0.2702, 0, 0]], "relaxed_in": "r²SCAN", "starting_structure": "a calculated one from the Alexandria database"}, "values": {"band_gap_eV": 0.12, "gap_type": null, "least_direct_gap_eV": null, "sizes_of_the_largest_moments_within_atomic_spheres_μB": {"F": 0.18}}, "ground_state": {"method": "r²SCAN", "program": "dft", "energy_above_hull_meV_per_atom": 111, "band_gap_eV": 0.0, "magnetic_order": "ferromagnetic", "kind_of_order_is_decided_in_this_method": false}, "notes_on_the_results": {"notes": ["By itself the majority spin has a gap of 8.73 eV, and the minority spin one of 0.12.", "The band edges were sought over the whole zone, but the least direct gap wasn't.", "HSE06's state is the lowest that the DFT code found in a search among other orbitals, spin states and valences, in the ground state's cell and magnetic order.", "It lies 5.7 meV per atom below the state that HSE06 reaches without a search, which has no gap.", "Its electrons have less symmetry than the structure, which wasn't relaxed in that state.", "A distortion would probably widen the gap.", "The search can miss a lower state, and doesn't try orders of the charges or orbitals that need a larger cell.", "The gap is from a k-mesh of 64 points, and changes by under 1% on one of 216.", "The remaining notes are on the crystal's structure and ground state.", "The magnetic order is undecided, since the lowest states are too close to rank with confidence.", "The crystal's carriers and moments are those of holes in its anions' p bands. A functional without exact exchange spreads such holes too far, and so can a hybrid on the same symmetric structure. A real crystal would probably trap them, on single anions or in bonds between two, and not be a magnetic metal."]}, "run_times": {"this_property": ["HSE06 single point (10 atoms, 4×4×4 k-mesh, spin-polarised): 31 s on 16 vCPUs (Intel Xeon).", "HSE06 search for a lower state of the electrons (10 atoms, 4×4×4 k-mesh, spin-polarised): 14 min on 16 vCPUs (Intel Xeon).", "HSE06 single point with a search for the band edges (10 atoms, 4×4×4 k-mesh, spin-polarised): 78 s on 16 vCPUs (Intel Xeon).", "HSE06 single point with a search for the band edges, on a denser k-mesh (10 atoms, 6×6×6 k-mesh, spin-polarised): 3.4 min on 16 vCPUs (Intel Xeon).", "Together these used 5.1 vCPU-hours."]}}